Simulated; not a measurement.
{"formula": "LaMg3Ni2", "space_group": "C2/m", "property": "optical response and colour of a metal", "method": {"name": "r²SCAN", "program": "dft", "known_error": "In our tests on 21 metals, its reflectance near 633 nm missed the measured one by 4 percentage points in the median, but by 19 to 28 in copper, TiN and AuAl₂, and in an earlier test by 38 in VN."}, "notes": ["The spectrum is that of independent particles, without local fields or spin–orbit coupling. The free electrons' damping isn't calculated, but taken as 0.1 eV. The transitions between bands are smeared by 0.1 eV, and their lifetimes, which would smooth peaks and dips, are left out.", "A reflectance is a flat surface's at normal incidence, and the colour is that of its mirror reflection in daylight. They and ε are means over polarisations. The film is free-standing and has that mean ε, and the sunlight is AM1.5G. The sphere is far smaller than the wavelength, and a value for a range is a mean over photon energy.", "r²SCAN misplaces the f levels of La, so the transitions from or to them are unreliable.", "The lowest plasmon is taken as the first energy at which ε₁ rises through zero with an ε₂ under 2, or under 5 if that zero is sharp. The strongest peak of energy loss can lie far higher. Over 8 eV ε₁ often grazes zero, so the plasmon can be many eV wide, and another zero could have counted. Its energy hasn't been tested against measurement."], "values": {"unscreened_plasma_energy_of_free_electrons_eV": 3.54, "least_unscreened_plasma_energy_over_polarisations_eV": 3.15, "polarisation_of_plasmon_and_onset": "in the direction in which the crystal conducts best", "lowest_plasmon_eV": 11.76, "interband_onset_eV": null, "reflectance_percent": {"450 nm": 61, "550 nm": 63, "633 nm": 61, "650 nm": 60}, "permittivity_at_633_nm": {"ε1": -6.8, "ε2": 20}, "interband_ε2": {"0.5 eV": 113, "0.75 eV": 62, "1 eV": 44, "1.25 eV": 27, "1.5 eV": 21, "2 eV": 20, "3 eV": 10, "5 eV": 3.7}, "plasmonic_quality_−ε1/ε2_at_633_nm": 0.34, "colour_CIELAB": {"L*": 83, "a*": -1, "b*": 0, "C*": 1}, "sunlight_absorbed_by_an_opaque_piece_percent": 33, "daylight_through_a_10_nm_film_percent": 24, "width_of_hyperbolic_range_eV": 0.0, "absorption_of_a_small_sphere_in_water_um2_per_um3": {"400 to 700 nm": 17, "700 to 1350 nm": 5.3}, "mean_interband_ε2_from_800_to_2500_nm": 48}, "structure": {"cell": {"a": 16.327, "b": 4.009, "c": 8.594, "beta": 120.31}, "sites": [["La", "4i", 0.1385, 0, 0.1944], ["Mg", "4i", 0.0368, 0, 0.7017], ["Mg", "4i", 0.3212, 0, 0.0927], ["Mg", "4i", 0.3824, 0, 0.4898], ["Ni", "4i", 0.2075, 0, 0.7341], ["Ni", "4i", 0.4993, 0, 0.138]], "relaxed_in": "r²SCAN", "starting_structure": "a calculated one from the Alexandria database"}, "ground_state": {"method": "r²SCAN", "program": "dft", "energy_above_hull_meV_per_atom": 80, "magnetic_order": "none"}, "notes_on_the_results": {"notes": ["The free electrons' plasma energy is 3.54 eV (4.1 along b, 3.3 at 42° from c and 3.2 at 11° from a). The plasmon is given for light polarised in the direction in which the crystal conducts best. With the transitions between bands, the lowest plasmon lies at 11.76 eV, where that polarisation's ε₁ rises through zero and ε₂, with the free electrons' part, is 0.58.", "For light polarised in the direction in which the crystal conducts best, the ε₂ of the transitions between bands is already over 1 at 0.3 eV, the lowest energy that is looked at, so no onset is given. A clear window, in which it stays under 1 just above the plasmon, is looked for only where the plasmon lies under 5 eV.", "At 633 nm, by axis, ε is −11 + 20i at 9° from a, −9.5 + 22i along b and 0.39 + 17i nearly perpendicular to the ab plane. Depending on the polarisation, the reflectance runs from 51 to 66%, a contrast of 15 points.", "The absorption of a small sphere of it in water has no strong, clear peak between 0.5 and 5 eV, but rises to 144 μm² per μm³ by 5 eV. The sphere's plasmon needs ε₁ near −3.5 and a small ε₂.", "From 1.84 eV to 1.99 eV, ε₁ is negative for one polarisation and positive for another. But to count as hyperbolic it has to be larger in size than ε₂ in both, and no such range is 0.05 eV wide. Within that stretch it comes nearest at 1.92 eV, where ε is −11 + 21i at 10° from a and 0.52 + 16i at 20° from c."]}, "run_times": {"this_property": ["r²SCAN single point with independent-particle optics (12 atoms, 225 k-points, 193 bands, k·p interpolation between the k-points): 65 s on 16 vCPUs (Intel Xeon)."]}}